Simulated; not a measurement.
{"formula": "Rh3CuB2", "space_group": "Ibam", "property": "Bader charges", "method": {"name": "r²SCAN, with Bader's analysis of the density", "program": "our DFT code", "known_error": "In our tests on over 100 crystals, our DFT code's and VASP's mean charges of an element differed by 0.01 e in the median, and by about 0.3 e at most, in perchlorates, where our DFT code's match a calculation with all the electrons."}, "notes": ["Sites are numbered by element in the order of the structure's list, and are given only where an element's atoms differ by 0.05 e or more.", "A Bader charge is not an oxidation state: in a salt it's usually smaller, and in an alloy it also counts how the atoms share the space.", "Our own script averages the atoms' charges, and gives any maximum of the density on a bond between two like atoms of a non-metal or metalloid to those atoms.", "Electrons between the atoms, as in an electride, count as an atom's unless the density has a maximum there."], "structure": {"cell": {"a": 5.094, "b": 9.965, "c": 5.422}, "sites": [["Rh", "4a", 0, 0, 0.25], ["Rh", "8g", 0, 0.278, 0.25], ["Cu", "4d", 0.5, 0, 0], ["B", "8j", 0.1913, 0.1439, 0]], "relaxed_in": "r²SCAN", "starting_structure": "a calculated one from the Alexandria database"}, "values": {"mean_charges_e": {"Rh": -0.12, "Cu": 0.24, "B": 0.06}, "charges_of_unlike_sites_e": {"Rh1": -0.08, "Rh2": -0.14}, "mean_basin_volumes_Å3": {"Rh": 14.6, "Cu": 11.2, "B": 6.9}}, "ground_state": {"method": "r²SCAN", "program": "our DFT code", "energy_above_hull_meV_per_atom": 31, "magnetic_order": "none"}, "run_times": {"this_property": ["Our DFT code, r²SCAN single point with Bader charges (12 atoms, 720 k-points): 12 s on 16 vCPUs (AMD EPYC)."]}}